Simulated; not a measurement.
{"fragment": "SiHCl2", "formula": "SiHCl2", "covered_by": "iPr-amd*, 2 in the cell, or 1.3 a nm²", "abbreviations": {"iPr-amd": "N,N'-diisopropylacetamidinate, C8H17N2"}, "face": "CoSi₂(111)", "about": "Part of a network of reactions for the thermal atomic layer deposition of CoSi2 on itself. The slab was cut from the crystal at rev-vdW-DF2's lattice (a = 5.349 Å), and is 10.7 Å thick, with its lowest 50% of atoms held and Si outermost. In rev-vdW-DF2 it had the lowest surface energy of 18 endings of 9 low-index faces that aren't polar, each in its smallest cell, at chemical potentials midway between those of the film's equilibria with its two neighbouring solids. In rev-vdW-DF2's tests of this slab with Cl, CO and an adatom, a finer k-mesh than the energies' moved an energy of adsorption by up to 0.02 eV (1.6%), a wider cell (where the site was the same) by 0.01 eV (1.2%), and more held layers by 0.09 eV (7.5%), where the percentages are of those energies' mean size.", "method": "Plane-wave PAW DFT in our DFT code. rev-vdW-DF2 made the structures and vibrations, from starts that learned potentials proposed, and r²SCAN+rVV10, optB88-vdW and RPBE are single points on those structures. optB88-vdW is close kin to rev-vdW-DF2, so their agreement shows little. RPBE has no dispersion, so it binds large fragments too weakly, to the slab and to each other. A star marks what is adsorbed. Energies are electronic, with no zero-point energy unless they say so. PET-MAD ran with D3 dispersion. The slab is Co48Si96, with its lowest 72 atoms held, in a cell of 1.49 nm² by 27.5 Å, with a dipole correction. Its k-mesh is 2×2 shifted for structures and 3×3 shifted for energies, which are extrapolated from a Gaussian smearing of 0.2 eV. Each energy had a search for lower electronic states. rev-vdW-DF2's also tested for a magnet, and the other methods have spin only where it found one. In a bond or a structure the slab's atoms are marked (s) and the layer's (l), and z is from the slab's highest atom under the layer alone. Atoms count as bonded within 1.22 times the sum of their covalent radii plus 0.1 Å, and hollows of different stacking aren't told apart. Wavenumbers are with the slab held still, so by the reduced mass the stretch of a bond to one of its atoms is too low, by up to about half where that atom is much the lighter. The layer is held still too, so the stretch of a heavy atom's bond to one of its light atoms can be several times too low. The layer's copies are spectators, and whatever the equation names is added to them. Every structure has that same count, which stay whole on the slab but are arranged anew, and its energy is taken against the layer alone, as its own search arranged it, which needn't be the lowest way. What is added can squeeze the spectators into the rest of a small cell, which can cost more than on a wide face at this coverage. Only a metal atom that is added, bare or in a complex, may bond to spectators, and not if one of its ligands is their like. Any other bond to one counts as another species, and so as another step. Whether such a layer would form, or last at a process's temperature, isn't tested here.", "the_layer_alone_in_rev-vdW-DF2": {"copies_by_their_bonds": {"N to 1 Co; N to 1 Si": 2}}, "known_errors": ["Against 9 binding energies of H, O and small molecules on Ru, Rh and Ir, derived from measurements, the mean absolute error was 0.33 eV (29% of the mean size) in rev-vdW-DF2, 0.49 (43%) in r²SCAN+rVV10, 0.33 (29%) in optB88-vdW and 0.29 (25%) in RPBE. In rev-vdW-DF2, all of them were too strong. RPBE's error is mostly that of NH₃ and two alkanes, which it binds too weakly or not at all. In rev-vdW-DF2, 7 differences between them of over 0.2 eV (0.61 on average) were 25% off, and 100% had the right sign. So rev-vdW-DF2 missed our pass mark (0.2 eV and 25%, with differences under 50% off and 85% right in sign). Trends between faces are barely tested. No measured case had a halogen, a precursor or a large ligand, or was on Mo or a compound.", "That check is of clean faces. Among spectators only two values were checked, water's binding among O on Ru and CO's barrier to burning among O on Rh (with 0.44 of a layer, against the measured 0.5), and the mean absolute error was 0.18 eV (20% of the mean size) in rev-vdW-DF2, 0.33 (37%) in r²SCAN+rVV10, 0.18 (21%) in optB88-vdW and 0.27 (30%) in RPBE. These are too few for a pass.", "A lower arrangement may exist. A fragment that is no step's reactant has seldom had such a start.", "Of 161 random states and tops on covered faces, a search twice as long from another seed found one lower by over 0.1 eV for 29 (18%), by 1.12 eV at most, and only a higher one for 25. It found one for 1 of the 2 that had none.", "In 14 random cases with no spin in the narrower cells, VASP's r²SCAN+rVV10 gave the saddles' heights over their two ends within 0.008 eV of this program's on average (1.0% of their mean size), and 0.04 eV at worst."], "search": "The learned potential PET-MAD relaxed 68 starts, and then 32 changes to the lowest. Some were set aside, as it broke up (1 start). Another learned potential relaxed the lowest again. DFT relaxed 3 of the proposed structures.", "reaction": "2 HCl(g) + SiH4(g) → SiHCl2* + 2.5 H2(g)", "its_energy_eV": {"covered": {"rev-vdW-DF2": -2.73, "r²SCAN+rVV10": -3.05, "optB88-vdW": -2.76, "RPBE": -1.05, "range": "2.00 eV, 83% of their mean size (0.32 eV without RPBE)", "signs": "agree"}, "clean": {"rev-vdW-DF2": -2.63, "r²SCAN+rVV10": -2.8, "optB88-vdW": -2.65, "RPBE": -1.74}}, "rise_from_the_clean_face_eV": {"rev-vdW-DF2": -0.1, "r²SCAN+rVV10": -0.25, "optB88-vdW": -0.1, "RPBE": 0.68, "range": "0.93 eV, 329% of their mean size (0.15 eV without RPBE)", "signs": "differ, but only by RPBE's"}, "in_rev-vdW-DF2": {"bonded": "Si to 1 Co and 3 Si", "bonded_on_the_clean_face": "Si to 1 Co and 2 Si", "bonds_to_the_slab_Å": {"Si2–Co(s)": [2.25], "Si2–Si(s)": [2.88, 2.89, 2.92]}, "own_bonds_Å": {"Cl1–Si2": 2.15, "Si2–H3": 1.49, "Si2–Cl4": 2.15}, "bader_charge_e": -0.28, "bader_charges_e": {"Cl1": -0.76, "Si2": 1.88, "H3": -0.65, "Cl4": -0.76}, "work_function_eV": {"the_layer_alone": 3.42, "with_it": 3.54}, "wavenumbers_cm-1": "45 75 90 121 132 189 287 423 426 750 800 2182", "to_the_nearest_spectators_Å": ["H3–H(l) 2.06", "H3–H(l) 2.07"], "structure_Å": "Cl1 0.00 0.00 2.81; Si2 -1.85 -0.05 1.73; H3 -2.51 1.12 2.37; Cl4 -2.84 -1.62 2.81; Co(s) -1.82 -0.12 -0.52; Si(s) -0.70 -2.06 -0.05; Si(s) -4.08 -0.09 -0.11; Si(s) -0.73 1.86 -0.10; H(l) -4.40 1.93 2.58; H(l) -2.20 3.15 2.63"}, "notes": ["Some of the clean face's values are from a cell of another width."], "run_times": ["a search for a fragment's layers with the learned potential PET-MAD (279 atoms): 5,493 s on 16 vCPUs (AMD EPYC).", "anneals by molecular dynamics, and relaxations with a learned potential, and not DFT (198 atoms): 154 s on one shared H100.", "relaxations with a learned potential, and not DFT, 2 runs (198 to 202 atoms): 2 s each on one shared H100.", "rev-vdW-DF2 relaxation of a slab in our DFT code, 7 runs (198 to 202 atoms): 214 to 551 s each on 16 vCPUs (AMD EPYC, Intel Xeon).", "rev-vdW-DF2 single point on a slab in our DFT code, with a search for lower electronic states, 3 runs (198 atoms): 65 to 1,422 s each on 16 vCPUs (AMD EPYC, Intel Xeon).", "a search for a fragment's poses with the learned potential PET-MAD (148 atoms): 962 s on 16 vCPUs (AMD EPYC).", "a search for a fragment's poses among spectators with the learned potential PET-MAD (202 atoms): 1,308 s on 16 vCPUs (Intel Xeon).", "r²SCAN+rVV10 single point on a slab in our DFT code, with a search for lower electronic states (198 atoms): 283 s on 16 vCPUs (AMD EPYC).", "optB88-vdW single point on a slab in our DFT code, with a search for lower electronic states (198 atoms): 123 s on 16 vCPUs (AMD EPYC).", "RPBE single point on a slab in our DFT code, with a search for lower electronic states (198 atoms): 67 s on 16 vCPUs (AMD EPYC).", "rev-vdW-DF2 single point on a slab in our DFT code, with a search for lower electronic states (202 atoms): 312 s on 32 vCPUs (AMD EPYC).", "rev-vdW-DF2 force constants of an adsorbate by finite differences in our DFT code (202 atoms): 630 s on 16 vCPUs (AMD EPYC).", "r²SCAN+rVV10 single point on a slab in our DFT code, with a search for lower electronic states (202 atoms): 186 s on 32 vCPUs (AMD EPYC).", "optB88-vdW single point on a slab in our DFT code, with a search for lower electronic states (202 atoms): 62 s on 32 vCPUs (AMD EPYC).", "RPBE single point on a slab in our DFT code, with a search for lower electronic states (202 atoms): 55 s on 32 vCPUs (AMD EPYC)."]}